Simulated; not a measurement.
{"formula": "Hf2Ni2Cu3", "space_group": "C2/m", "property": "plasma frequency and Fermi velocity", "method": {"name": "r²SCAN", "program": "The DFT code and BoltzTraP2 26.3.1", "known_error": "In our tests on 28 metals, its plasma frequencies missed the measured ones by 13% in the median and were mostly too high, most of all in the magnets Fe and FeSn, at 1.7 and 2.6 times the measured."}, "notes": ["BoltzTraP2 interpolated the bands from 1593 irreducible k-points. The sums over the Fermi surface are at 300 K, without spin–orbit coupling. The plasma frequency is Drude's, unscreened. All electrons are taken to have one mean free path λ, which isn't calculated. Correlations that make electrons heavier are left out."], "values": {"plasma_frequency_eV": 4.08, "rms_fermi_velocity_1e5_m_per_s": 3.9, "resistivity_times_mean_free_path_1e-16_ohm_m2": 12.5, "lowest_plasma_frequency_eV": 3.59, "highest_plasma_frequency_eV": 4.34, "resistivity_times_mean_free_path_along_best_axis_1e-16_ohm_m2": 11.0, "resistivity_times_mean_free_path_along_worst_axis_1e-16_ohm_m2": 15.9}, "structure": {"cell": {"a": 8.622, "b": 3.891, "c": 6.283, "beta": 111.59}, "sites": [["Hf", "4i", 0.3601, 0, 0.2317], ["Ni", "4i", 0.3519, 0, 0.8087], ["Cu", "2a", 0, 0, 0], ["Cu", "4i", 0.1249, 0, 0.4357]], "relaxed_in": "r²SCAN", "starting_structure": "a calculated one from the Alexandria database"}, "ground_state": {"method": "r²SCAN", "program": "dft", "energy_above_hull_meV_per_atom": 46, "magnetic_order": "none"}, "notes_on_the_results": {"notes": ["The plasma frequency is 4.34 eV along b, 4.27 at 16° from the normal to the ab plane and 3.59 at 16° from a, with a root mean square of 4.08. On their own k-mesh, these sums have 0.59 states per eV and atom at the Fermi level.", "The resistivity times λ is 11.0 × 10⁻¹⁶ Ω m² at 18° from the normal to the ab plane, 11.6 along b and 15.9 at 18° from a, with a harmonic mean of 12.5."]}, "run_times": {"this_property": ["r²SCAN single point with band energies, 6 runs (7 atoms, 480 k-points): from 16 s (bands at 557 k-points) to 25 s (bands at 320 k-points) on 16 vCPUs, summing to 2.0 min.", "BoltzTraP2, band interpolation and Boltzmann transport, 3 runs (7 atoms, 5 bands): from 5 s (222 irreducible k-points) to 14 s (1,593 irreducible k-points) on 4 vCPUs (AMD EPYC), summing to 24 s.", "Together these used 34 vCPU-minutes."]}}